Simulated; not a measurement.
{"formula": "Mg4In3", "space_group": "P6_3/m", "property": "optical response and colour of a metal", "method": {"name": "r²SCAN", "program": "dft", "known_error": "In our tests on 21 metals, its reflectance near 633 nm missed the measured one by 4 percentage points in the median, but by 19 to 28 in copper, TiN and AuAl₂, and in an earlier test by 38 in VN."}, "notes": ["The spectrum is that of independent particles, without local fields or spin–orbit coupling. The free electrons' damping isn't calculated, but taken as 0.1 eV. The transitions between bands are smeared by 0.1 eV, and their lifetimes, which would smooth peaks and dips, are left out.", "A reflectance is a flat surface's at normal incidence, and the colour is that of its mirror reflection in daylight. They and ε are means over polarisations. The film is free-standing and has that mean ε, and the sunlight is AM1.5G. The sphere is far smaller than the wavelength, and a value for a range is a mean over photon energy.", "The lowest plasmon is taken as the first energy at which ε₁ rises through zero with an ε₂ under 2, or under 5 if that zero is sharp. The strongest peak of energy loss can lie far higher. Over 8 eV ε₁ often grazes zero, so the plasmon can be many eV wide, and another zero could have counted. Its energy hasn't been tested against measurement."], "structure": {"cell": {"a": 8.453, "c": 5.204}, "sites": [["Mg", "2c", "1/3", "2/3", 0.25], ["Mg", "6h", 0.037, 0.2336, 0.25], ["In", "6h", 0.4626, 0.3749, 0.25]], "relaxed_in": "r²SCAN", "starting_structure": "a calculated one from the Open Quantum Materials Database"}, "values": {"unscreened_plasma_energy_of_free_electrons_eV": 6.26, "least_unscreened_plasma_energy_over_polarisations_eV": 6.15, "polarisation_of_plasmon_and_onset": "none, as they are those of the mean ε", "lowest_plasmon_eV": 11.34, "interband_onset_eV": null, "reflectance_percent": {"450 nm": 89, "550 nm": 89, "633 nm": 89, "650 nm": 89}, "permittivity_at_633_nm": {"ε1": -37, "ε2": 15}, "interband_ε2": {"0.5 eV": 262, "0.75 eV": 140, "1 eV": 72, "1.25 eV": 51, "1.5 eV": 31, "2 eV": 14, "3 eV": 3.9, "5 eV": 0.86}, "plasmonic_quality_−ε1/ε2_at_633_nm": 2.5, "colour_CIELAB": {"L*": 96, "a*": 0, "b*": 0, "C*": 0}, "sunlight_absorbed_by_an_opaque_piece_percent": 11, "daylight_through_a_10_nm_film_percent": 17, "width_of_hyperbolic_range_eV": 0.0, "absorption_of_a_small_sphere_in_water_um2_per_um3": {"400 to 700 nm": 4.2, "700 to 1350 nm": 1.0}, "mean_interband_ε2_from_800_to_2500_nm": 97}, "ground_state": {"method": "r²SCAN", "program": "dft", "energy_above_hull_meV_per_atom": 44, "magnetic_order": "none"}, "notes_on_the_results": {"notes": ["The free electrons' plasma energy is 6.26 eV (6.1 across c and 6.5 along c). With the transitions between bands, the lowest plasmon lies at 11.34 eV, where the mean ε₁ rises through zero and ε₂, with the free electrons' part, is 0.08.", "The mean ε₂ of the transitions between bands is already over 1 at 0.3 eV, the lowest energy that is looked at, so no onset is given. But it falls under 1 higher up. Counting only energies below 5 eV, it stays there longest from 4.75 eV, and that stretch lasts up to 20 eV, as far as is looked. A clear window, in which it stays under 1 just above the plasmon, is looked for only where the plasmon lies under 5 eV.", "At 633 nm, depending on the polarisation, it reflects 88% across c and 91% along c, a contrast of 3 points.", "The absorption of a small sphere of it in water has no strong, clear peak between 0.5 and 5 eV, but rises to 131 μm² per μm³ by 5 eV. The sphere's plasmon needs ε₁ near −3.5 and a small ε₂.", "The remaining notes are on the crystal's structure and ground state.", "Another structure of this formula, one from Alexandria in space group Immm, lies 36 meV per atom below the crystal."]}, "run_times": {"this_property": ["r²SCAN single point with independent-particle optics (14 atoms, 225 k-points, 172 bands, k·p interpolation between the k-points): 4.3 min on 4 vCPUs (Intel Xeon)."]}}